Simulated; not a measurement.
{"formula": "C12H12NO2P", "space_group": "P2_1", "property": "effective masses", "method": {"name": "r²SCAN+rVV10 without spin–orbit coupling or phonons, as the bare bands' conductivity masses, averaged over each edge's carriers at 300 K", "program": "The DFT code and BoltzTraP2 26.3.1"}, "notes": ["A carrier's mass is the harmonic mean over directions.", "The distance to the next band is the least at one k-point, among the states within 0.1 eV of the edge.", "Values are capped at 50 mₑ. A heavier mass is only rough, and the interpolation's noise can make it far too light.", "Coordinates of k are in the reciprocal axes of the conventional cell.", "The remaining notes are on the crystal's structure and ground state.", "In a crystal of molecules, the gap in r²SCAN+rVV10 was typically 35 to 45% narrower than by G₀W₀ in our tests."], "caution": "Some of these results are doubtful; see the notes after them.", "structure": {"cell": {"a": 8.435, "b": 5.668, "c": 11.715, "beta": 104.42}, "sites": [["C", "2a", 0.0273, 0, 0.1985], ["C", "2a", 0.0466, 0.7073, 0.8524], ["C", "2a", 0.0454, 0.3801, 0.1096], ["C", "2a", 0.1853, 0.637, 0.4928], ["C", "2a", 0.1934, 0.9647, 0.2105], ["C", "2a", 0.211, 0.4265, 0.4391], ["C", "2a", 0.2123, 0.3466, 0.122], ["C", "2a", 0.2743, 0.6859, 0.6071], ["C", "2a", 0.2866, 0.138, 0.1723], ["C", "2a", 0.3243, 0.2633, 0.5003], ["C", "2a", 0.3884, 0.5232, 0.6686], ["C", "2a", 0.4121, 0.3102, 0.6149], ["H", "2a", -0.0129, 0.5407, 0.0694], ["H", "2a", 0.0467, 0.3658, 0.7737], ["H", "2a", 0.0958, 0.7636, 0.4462], ["H", "2a", 0.1767, 0.7324, 0.8625], ["H", "2a", 0.1417, 0.3874, 0.3501], ["H", "2a", 0.2501, 0.8016, 0.2485], ["H", "2a", 0.2546, 0.8493, 0.6497], ["H", "2a", 0.2854, 0.4792, 0.0921], ["H", "2a", 0.3561, 0.0866, 0.8572], ["H", "2a", 0.3432, 0.0982, 0.4589], ["H", "2a", 0.4411, 0.85, 0.0232], ["H", "2a", 0.4968, 0.1795, 0.6632], ["P", "2a", 0.4991, 0.5961, 0.816], ["O", "2a", 0.3412, 0.2515, 0.8786], ["O", "2a", 0.4246, 0.8091, 0.8579], ["N", "2a", 0.4977, 0.8424, 0.1115]], "relaxed_in": "r²SCAN+rVV10", "starting_structure": "a measured one from the Crystallography Open Database"}, "values": {"electron_mass_mₑ": 6.7, "electron_masses_by_direction_mₑ": {"along b": 3.7, "at 11° from the normal to the bc plane": 6.9, "at 11° from c": 30}, "electron_density_of_states_mass_mₑ": 11, "effective_density_of_conduction_states_at_300_K_per_cm3": 8.7e+20, "conduction_bottom_at": "near k = (0.02, 0.42, −0.03)", "distance_to_the_next_conduction_band_eV": 0.0, "hole_mass_mₑ": 6.4, "hole_masses_by_direction_mₑ": {"along b": 2.2, "at 2° from a": "over 50", "at 2° from the normal to the ab plane": "over 50"}, "hole_density_of_states_mass_mₑ": 13, "effective_density_of_valence_states_at_300_K_per_cm3": 1.2e+21, "valence_top_at": "near k = (0.52, 0.46, −0.45)", "distance_to_the_next_valence_band_eV": 0.0}, "ground_state": {"method": "r²SCAN+rVV10", "program": "dft", "energy_above_hull_meV_per_atom": 250, "magnetic_order": "none"}, "notes_on_the_results": {"notes": ["Holes, whose edge lies at a point near k = (0.52, 0.46, −0.45): 2.18 mₑ along b, 100 at 2° from a and 430 at 2° from the normal to the ab plane, with a harmonic mean of 6.37. Their density-of-states mass, with all bands and valleys, is 12.9 mₑ. At the edge's own wavevector, the next band lies 0.02 eV lower. Among the states within 0.1 eV of the edge, that vertical distance falls to zero.", "HSE06 puts the valence top at zone-boundary point k = (0, 0.5, 0.5), so the holes' masses may differ from these."], "on_the_method": {"known_error": "We have no test on crystals of molecules or on bands as narrow as its electrons' and holes', whose masses depend strongly on the functional, and whose real carriers often hop as small polarons."}}, "run_times": {"this_property": ["r²SCAN+rVV10 single point with band energies, 6 runs (56 atoms, 18 k-points): from 9 s (bands at 2 k-points) to 2.3 min (bands at 320 k-points) on 16 vCPUs, summing to 8.0 min.", "BoltzTraP2, band interpolation and Boltzmann transport (56 atoms, 10 bands, 474 irreducible k-points): 4 s on 4 vCPUs (AMD EPYC).", "Together these used 2.1 vCPU-hours."]}}